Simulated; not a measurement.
{"formula": "Pd2ZnAl3", "space_group": "P4/mmm", "property": "electric field gradients and quadrupole couplings", "method": {"name": "r²SCAN", "program": "our DFT code", "known_error": "In our tests on 74 crystals, 83 quadrupole couplings of various elements lay typically 10% from the measured ones, and within 25% four times in five, though small ones can be far off."}, "notes": ["The gradients are for atoms at rest. Vzz is the tensor's principal value of largest size. A coupling is the size of eQVzz/h, for the isotope's tabulated quadrupole moment Q (Stone, IAEA, INDC(NDS)-0833, 2021). A site's number counts its element's sites in the structure's order.", "The gradient at Pd is what is left of large parts that cancel. In our repeats of gradients over 0.3 × 10²¹ V/m² that passed our other checks, our DFT code's and VASP's sizes differed by over a quarter at 3 of 36 sites of Pd and 12 of 55 of Pt."], "caution": "Some of these results are doubtful; see the notes after them.", "structure": {"cell": {"a": 3.187, "c": 8.525}, "sites": [["Pd", "2g", 0, 0, 0.326], ["Zn", "1a", 0, 0, 0], ["Al", "1d", 0.5, 0.5, 0.5], ["Al", "2h", 0.5, 0.5, 0.1691]], "relaxed_in": "r²SCAN", "starting_structure": "a calculated one from the Alexandria database"}, "values": {"sites": {"Pd": {"Vzz_1e21_V_per_m2": -2.6, "asymmetry": 0.0, "isotope": "105Pd", "quadrupole_coupling_size_MHz": 41.5, "highest_NQR_line_MHz": 12.4}, "Zn": {"Vzz_1e21_V_per_m2": -3.58, "asymmetry": 0.0, "isotope": "67Zn", "quadrupole_coupling_size_MHz": 10.6, "highest_NQR_line_MHz": 3.17}, "Al1": {"Vzz_1e21_V_per_m2": 0.11, "asymmetry": 0.0, "Vzz_axis": "along c (towards a neighbouring Al)", "isotope": "27Al", "quadrupole_coupling_size_MHz": 0.387, "highest_NQR_line_MHz": 0.116}, "Al2": {"Vzz_1e21_V_per_m2": -0.84, "asymmetry": 0.0, "Vzz_axis": "along c (towards a neighbouring Al)", "isotope": "27Al", "quadrupole_coupling_size_MHz": 2.99, "highest_NQR_line_MHz": 0.896}}}, "ground_state": {"method": "r²SCAN", "program": "our DFT code", "energy_above_hull_meV_per_atom": 83, "magnetic_order": "none"}, "notes_on_the_results": {"notes": ["At Al1, a coarser mesh of k-points changes the gradient by 35%.", "By Löwdin's projections, Al1's p orbital along the axis of Vzz holds 0.74 electrons, and the two across it 0.78 each on average; Al2's p orbital along the axis of Vzz holds 0.88 electrons, and the two across it 0.84 each on average. These counts move charge from anions to cations, so they compare only between sites with like neighbours, and to about 0.03 electron. In our tests an imbalance of under 0.2 electron followed the gradient poorly.", "At Pd and Zn, a coarser mesh of k-points may change the gradient by up to a quarter, or by 0.04 × 10²¹ V/m² where it is small."]}, "run_times": {"this_property": ["Our DFT code, r²SCAN single point with electric field gradients (6 atoms, 4,536 k-points): 8 s on 16 vCPUs (AMD EPYC).", "Our DFT code, r²SCAN single point with electric field gradients (6 atoms, 2,000 k-points): 14 s on 4 vCPUs (AMD EPYC).", "Our DFT code, r²SCAN single point (6 atoms, 968 k-points): 9 s on 4 vCPUs (AMD EPYC).", "Together these used 3.7 vCPU-minutes."]}}